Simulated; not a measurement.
{"formula": "La2OSe2", "space_group": "Ibam", "property": "effective masses", "method": {"name": "r²SCAN without spin–orbit coupling or phonons, as the bare bands' conductivity masses, averaged over each edge's carriers at 300 K", "program": "The DFT code and BoltzTraP2 26.3.1", "known_error": "In our tests against HSE06 with spin–orbit coupling, r²SCAN's mean masses were 8% off for the electrons of 12 semiconductors and 13% off for the holes of nine, which were mostly too light."}, "notes": ["A carrier's mass is the harmonic mean over directions.", "The distance to the next band is the least at one k-point, among the states within 0.1 eV of the edge.", "Coordinates of k are in the reciprocal axes of the conventional cell.", "The remaining notes are on the crystal's structure and ground state.", "The gap in r²SCAN is typically 20 to 30% too narrow, by our tests."], "caution": "The crystal's structure or ground state is in some doubt; see the notes after the results.", "structure": {"cell": {"a": 6.611, "b": 12.179, "c": 6.087}, "sites": [["La", "8j", 0.2017, 0.1052, 0], ["O", "4a", 0, 0, 0.25], ["Se", "8j", 0.1684, 0.3542, 0]], "relaxed_in": "r²SCAN", "starting_structure": "a calculated one from the Alexandria database"}, "values": {"electron_mass_mₑ": 0.45, "electron_masses_by_direction_mₑ": {"along c": 0.36, "along b": 0.38, "along a": 0.83}, "electron_density_of_states_mass_mₑ": 0.48, "effective_density_of_conduction_states_at_300_K_per_cm3": 8.3e+18, "conduction_bottom_at": "zone-boundary point k = (0, 1, 0)", "distance_to_the_next_conduction_band_eV": 1.39, "hole_mass_mₑ": 0.77, "hole_masses_by_direction_mₑ": {"along c": 0.41, "along a": 1.0, "along b": 2.3}, "hole_density_of_states_mass_mₑ": 1.1, "effective_density_of_valence_states_at_300_K_per_cm3": 3e+19, "valence_top_at": "Γ", "distance_to_the_next_valence_band_eV": 0.01}, "ground_state": {"method": "r²SCAN", "program": "dft", "energy_above_hull_meV_per_atom": 6, "magnetic_order": "none"}, "notes_on_the_results": {"notes": ["The remaining notes are on the crystal's structure and ground state.", "The crystal lies 6 meV per atom above another structure of this formula, one from the Materials Project in space group P2_1/c."]}, "run_times": {"this_property": ["r²SCAN single point with band energies (10 atoms, 48 k-points, bands at 48 k-points): 19 s on 4 vCPUs (AMD EPYC).", "r²SCAN single point with band energies, 5 runs (10 atoms, 48 k-points): from 9 s (bands at 170 k-points) to 16 s (bands at 320 k-points) on 16 vCPUs (AMD EPYC), summing to 61 s.", "BoltzTraP2, band interpolation and Boltzmann transport (10 atoms, 4 bands, 651 irreducible k-points): 24 s on 4 vCPUs (AMD EPYC).", "Together these used 19 vCPU-minutes."]}}